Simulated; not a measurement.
{"formula": "RbMgI3", "space_group": "Pnma", "property": "lattice thermal conductivity", "of": {"temperature_K": 600}, "method": {"name": "the phonons' Boltzmann equation with three-phonon, four-phonon and isotope scattering, and wave-like tunnelling between branches, on forces from r²SCAN+rVV10", "program": "The DFT code, phono3py 4.13 and FourPhonon 1.3, with our own scripts for the force constants", "known_error": "In our tests near 300 K, some in PBEsol, crystals that were too anharmonic for this method or had imaginary modes came out at 0.3 to 4 times the measured value."}, "notes": ["The crystal is taken as perfectly ordered, and any mixing of its elements on one kind of site, as in a solid solution, would usually lower the conductivity, and greatly if their masses differ widely.", "An element's sites are numbered in the order in which the structure lists them.", "Wavevectors q are in the reciprocal axes of the conventional cell.", "The values leave out spin–orbit coupling.", "The remaining notes are on the crystal's structure and ground state.", "The gap of a halide in r²SCAN+rVV10 is typically 25 to 35% too narrow, by our tests.", "With spin–orbit coupling a gap in r²SCAN+rVV10 is usually too narrow, so it needn't be nearer the real one than the gap without."], "caution": "Some of these results are doubtful; see the notes after them.", "structure": {"cell": {"a": 10.207, "b": 4.374, "c": 16.586}, "sites": [["Rb", "4c", 0.0639, 0.25, 0.1735], ["Mg", "4c", 0.3395, 0.25, 0.9446], ["I", "4c", 0.2208, 0.25, 0.7912], ["I", "4c", 0.3281, 0.25, 0.5047], ["I", "4c", 0.4747, 0.25, 0.1023]], "relaxed_in": "r²SCAN+rVV10", "starting_structure": "a calculated one from the Alexandria database"}, "values": {"conductivity_W_per_m_K": null}, "ground_state": {"method": "r²SCAN+rVV10", "program": "dft", "energy_above_hull_meV_per_atom": 0, "magnetic_order": "none"}, "notes_on_the_results": {"notes": ["The conductivity isn't settled, since in displacements as large as thermal motion's at 600 K the cubic forces are 35.8% of the harmonic ones, and we trust force constants of the lattice at rest only up to 30%. The fitted force constants give no imaginary phonon.", "Its phonons' widths are on average 13.0% of their frequencies, where we trust this perturbation theory only up to 8%. Without four-phonon scattering, whose calculated rates are unsure once they are so high, the mean width would be 8.5%. The solution itself came to 0.40 W/(m K), as a mean over directions. That and the figures below may be far off, and count as no values. In our tests, crystals that were too anharmonic mostly came out at 0.4 to 0.9 times their measured conductivities, but CuI at 4 times. The force constants were fitted to the forces in 70 randomly displaced supercells, with Born charges found by perturbation theory with r²SCAN.", "By direction, the solution came to 0.35 W/(m K) along a, 0.57 along b and 0.27 along c.", "The heat capacity is 1.11 MJ/(m³ K). In displacements as large as classical thermal motion's, the cubic forces are 36% of the harmonic ones. The strongest bonds set that figure, which says little of a loosely held atom. Over all the modes, most of which carry little heat, the phonons' widths are on average 13.0% of their frequencies, and would be 8.5% without four-phonon scattering. Four-phonon collisions make 20% of the scattering of those that carry the heat.", "Half of the heat is carried by phonons below 27 cm⁻¹, and nine tenths below 73, in a spectrum that reaches 262 and whose widest gap runs from 108 to 140. Half is carried by free paths of over 3.3 nm, in modes that hold 1.7% of the heat capacity. Half is carried by phonons that are faster than 1.4 km/s, and half by those that live longer than 2.5 ps. These medians follow whichever modes still carry the heat, so more scattering can raise them. Those figures are of the mean over directions. In the worst one, half of the heat is carried by modes that hold 0.26% of the heat capacity, and the carriers' velocities have a median component that way of 1.2 km/s, and their lifetimes a median of 4.9 ps. In the best, those are 2.1%, 1.1 km/s and 2.0 ps.", "By frequency, in steps of 20 cm⁻¹ from zero, the shares of the heat are 34, 33, 17, 9, 3, 0, 0 and 1%, with 4% above 160. By branch, counted from the lowest at each wavevector, the first 6 carry 20, 15, 15, 6, 9 and 3%, and the other 54 together 32%.", "These are the 8 modes with the largest shares of the heat on this mesh of 315 wavevectors, each with its number of equivalent wavevectors, its frequency, speed and lifetime, and their joint share: branch 3 at q = (0, 1/15, 0), ×2, 14 cm⁻¹, 2.8 km/s, 16 ps, 3.1%; branch 3 at q = (1/7, 0, 0), ×2, 11 cm⁻¹, 2.3 km/s, 22 ps, 2.6%; branch 1 at q = (1/7, 1/15, 0), ×4, 10 cm⁻¹, 1.4 km/s, 24 ps, 2.0%; branch 5 at q = (1/7, 1/15, 1/3), ×8, 26 cm⁻¹, 2.5 km/s, 3.3 ps, 2.0%; branch 5 at q = (0, 1/15, 1/3), ×4, 23 cm⁻¹, 2.5 km/s, 5.0 ps, 1.8%; branch 1 at q = (1/7, 1/15, 1/3), ×8, 13 cm⁻¹, 1.5 km/s, 8.1 ps, 1.7%; branch 4 at q = (1/7, 0, 1/3), ×4, 21 cm⁻¹, 2.4 km/s, 5.1 ps, 1.7%; branch 3 at q = (1/7, 1/15, 0), ×4, 20 cm⁻¹, 2.7 km/s, 4.9 ps, 1.6%. The modes nearest Γ also stand for the longer waves that the mesh misses, so their shares, and those of the lowest frequencies, depend on the mesh. The four-phonon rates are sampled at random, so the lifetime and share of a mode that is scattered mostly that way can be far off.", "It would be 19% higher without four-phonon scattering, the same with one isotope of each element, and 1% lower by relaxation times, which treat every collision as resisting the flow. Tunnelling between modes gives 43% of it, or 0.17 W/(m K), which is left out of the shares of the heat above. Our own correction for the longest sound waves, which phono3py's mesh samples poorly, gives 7% of the conductivity. In grains of 100 nm, whose walls scatter every phonon, it is 0.38 W/(m K), or 95% as much. That includes 0.17 W/(m K) of tunnelling, which was calculated again with the walls' scattering added to the modes' widths. Of the heat in those grains, tunnelling aside, half is carried below 30 cm⁻¹ and nine tenths below 76, and the lowest three branches carry 46%. With tunnelling, the conductivity within such a grain is 0.33 W/(m K) along a, 0.54 along b and 0.26 along c. Tunnelling isn't calculated again for the mean values without four-phonon scattering and with one isotope of each element, but is held at 0.17 W/(m K).", "By the fitted force constants, the lowest optical mode at Γ is 26 cm⁻¹, moving the atoms mostly along a, with 89% of its kinetic energy on I (43% on I2 and 37% on I3); and the lowest mode of the waves that double the cell, at q = (0, 0, 1/2), is 14 cm⁻¹, moving the atoms mostly along a, with 77% of its kinetic energy on I (26% on I2 and 26% on I1) and 18% on Rb. Under 40 cm⁻¹ the fit can be off by tens of cm⁻¹, and can hide a weak instability. A mode can be low because its atoms are heavy, so these shares needn't show which atom is held most loosely.", "At 600 K its phonons are strongly damped. Heat then also shifts their frequencies, which is left out, and can change the value by a third or more.", "A separate calculation of its harmonic spectrum, by frozen waves, found no imaginary mode at its own wavevectors.", "The remaining notes are on the crystal's structure and ground state.", "Only estimates put some other structures of this formula higher, so one may still be lower. They rest partly on a stored DFT result in the DFT code's r²SCAN, shifted by a fit to the scale of the DFT code's r²SCAN+rVV10, and partly on structures that a learned potential relaxed, and DFT didn't.", "The ground state's band edges weren't searched for again with spin–orbit coupling, so its gap with that may be too wide."]}, "run_times": {"this_property": ["Drawing of randomly displaced supercells: 1 s on 4 vCPUs (AMD EPYC).", "r²SCAN+rVV10 single point, 74 runs: from 8 s (60 atoms, 3 k-points) to 54 s (100 atoms, 2 k-points) on 16 vCPUs, summing to 33 min.", "r²SCAN DFPT permittivity and Born charges with their ground state (20 atoms, 16 k-points, further k-points of its own for the field's response): 57 s on 16 vCPUs (Intel Xeon).", "phono3py and FourPhonon, phonon Boltzmann transport with three-phonon scattering and randomly sampled four-phonon processes, after a fit of force constants to given forces (20 atoms, 315 three-phonon q-points): 4.0 min on 16 vCPUs (AMD EPYC).", "Together these used 10 vCPU-hours."]}}